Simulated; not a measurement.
{"formula": "P4N4Cl8", "space_group": "P4_2/n", "property": "orbital make-up of the electronic states", "method": {"name": "r²SCAN+rVV10, with Löwdin's projections of the states", "program": "our DFT code", "known_error": "In our tests on 61 crystals, our DFT code and VASP agreed within 0.05 eV on a centre and 1 point on a share nine times in ten, but another choice of orbitals often changes a share by 10 to 60% of itself, and typically moves a centre by 0.1 eV, or by 0.3 for an early metal's d and 0.7 for a metal's p."}, "notes": ["Our DFT code projects the states on free atoms' orbitals, made orthogonal by Löwdin's method, and our own script averages over energy, so counts and shares are approximate.", "A shell's centre is the mean energy of the middle 80% of its filled states, over all its element's atoms, and its marks are the means around their 10% and 90% points. Its count includes its share of the bonds, so a formally empty shell has one too.", "What a shell has below the lowest energy that is counted, as in the 2s bands of N, O and F, is left out, so its count can be short.", "Energies are from the valence-band top, and states are counted down to −12 eV. A shell may have gaps between its marks, so its centre is a mean and needn't be a level. Weight in a distant band can pull a mark far out, and the centre too.", "The shares of the highest filled and the lowest empty state are means over any states that are degenerate with them. Those within 0.3 eV can differ, since a flatter band nearby can outweigh that state.", "The remaining notes are on the crystal's structure and ground state.", "A real form can lie above another if it is made at high pressure or temperature. DFT can also misrank two forms, as r²SCAN puts rutile above anatase, and hcp Co above bcc.", "In a crystal of molecules, the gap in r²SCAN+rVV10 was typically 35 to 45% narrower than by G₀W₀ in our tests."], "caution": "Some of these results are doubtful; see the notes after them.", "structure": {"origin_choice": 2, "cell": {"a": 10.693, "c": 5.844}, "sites": [["P", "8g", 0.0729, 0.2038, 0.1877], ["N", "8g", 0.1111, 0.3455, 0.1658], ["Cl", "8g", 0.05, 0.1428, 0.8658], ["Cl", "8g", 0.0997, 0.8079, 0.6792]], "relaxed_in": "r²SCAN+rVV10", "starting_structure": "a measured one from the Crystallography Open Database"}, "values": {"filled_shells": {"P 3p": {"electrons_per_atom": 1.5, "centre_eV": -5.95, "lower_mark_eV": -8.7, "upper_mark_eV": -3.3}, "N 2p": {"electrons_per_atom": 4.4, "centre_eV": -2.97, "lower_mark_eV": -8.9, "upper_mark_eV": -0.3}, "Cl 3p": {"electrons_per_atom": 5.2, "centre_eV": -2.68, "lower_mark_eV": -5.8, "upper_mark_eV": -1.1}}, "shares_within_0.3_eV_of_the_valence_band_top_percent": {"N 2p": 80, "Cl 3p": 17, "P 3p": 1, "the rest": 3}, "shares_within_0.3_eV_of_the_conduction_band_bottom_percent": {"Cl 3p": 38, "P 3p": 14, "N 2p": 3, "the rest": 45}, "shares_of_the_highest_filled_state_percent": {"N 2p": 81, "Cl 3p": 16, "the rest": 3}, "shares_of_the_lowest_empty_state_percent": {"Cl 3p": 38, "P 3p": 13, "N 2p": 4, "the rest": 46}}, "ground_state": {"method": "r²SCAN+rVV10", "program": "our DFT code", "energy_above_hull_meV_per_atom": 6, "magnetic_order": "none"}, "notes_on_the_results": {"notes": ["The rest of the states lies in shells that aren't named, such as most elements' outer s, or in no orbital, as between the atoms. At the conduction-band bottom it is so large that the named shells are a poor description.", "The remaining notes are on the crystal's structure and ground state.", "The crystal lies 6 meV per atom above another structure of this formula, one from our own calculations in space group P4_1, whose strongest bonds, judged by their lengths, form chains."]}, "run_times": {"this_property": ["Our DFT code, r²SCAN+rVV10 single point with density of states (32 atoms, 45 k-points, 360-point k-mesh for the density of states): 54 s on 16 vCPUs (AMD EPYC)."]}}